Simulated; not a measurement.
{"formula": "TlUO3", "space_group": "Pm-3m", "property": "relaxed structure and formation energy", "method": {"name": "r²SCAN+U (U = 1 eV on uranium)", "program": "dft", "known_error": "On oxides and halides of Ce and uranium in our tests, it missed measured formation enthalpies by 0.04 eV per atom on average."}, "notes": ["A learned potential took the relaxation's first steps, and DFT finished it. No distortion of lower symmetry was looked for, except any that an order of spins or orbitals brings, so the crystal may be unstable against one.", "The values with spin–orbit coupling rest on a further run, with no atom moved and the spins started along c. All the others leave it out.", "The hull is built from a list of measured and predicted phases of these elements, in the same method. Most of those were relaxed by a learned potential and then loosely by DFT, which in a few left the potential's cell as it was.", "The energies of the metals with a U, and of O₂, F₂ and Cl₂, each have a shift that is fitted to measured formation enthalpies.", "The formation energy is relative to hcp Tl, uranium's fitted energy and O₂'s fitted energy.", "Our list of phases has no other structure of this formula, so none was compared.", "The relaxed crystal is itself among the listed phases, one from the Materials Project.", "The moments on uranium are the spins alone, without the orbital moment, which opposes the spin and is usually as large or larger. The real moments on uranium, and their order, may be quite different, or they may vanish.", "Uranium has no stable isotope, so this crystal is radioactive.", "Its gap is called direct or indirect in the zone of the magnetic cell, which is twice as large as the crystal's primitive cell and folds its bands.", "The formation energy isn't corrected for spin–orbit coupling.", "In our tests on UO₂, CeO₂ and CeF₃, the gap in r²SCAN+U was about 1 to 3 eV too narrow (against the measured gaps in Chen and Kaltsoyannis, J. Phys. Chem. C 126, 11426, 2022; Lukens et al., Chemical Science, 2023; and Itoh et al., Journal of Luminescence, 2009).", "With spin–orbit coupling a gap in r²SCAN+U is usually too narrow, so it needn't be nearer the real one than the gap without.", "r²SCAN+U can choose the wrong magnetic order, or give one to a crystal that really has none."], "caution": "Some of these results are doubtful; see the notes after them.", "structure": {"cell": {"a": 4.334}, "sites": [["Tl", "1a", 0, 0, 0], ["U", "1b", 0.5, 0.5, 0.5], ["O", "3c", 0, 0.5, 0.5]], "relaxed_in": "r²SCAN+U (U = 1 eV on uranium)", "before_relaxation": {"source": "a calculated one from the Materials Project", "space_group": "Pm-3m", "cell": {"a": 4.325}, "sites": [["Tl", "1a", 0, 0, 0], ["U", "1b", 0.5, 0.5, 0.5], ["O", "3c", 0, 0.5, 0.5]]}}, "values": {"formation_energy_eV_per_atom": -2.745, "energy_above_hull_meV_per_atom": 0, "band_gap_eV": 2.33, "gap_is_direct": true, "least_direct_gap_eV": 2.33, "density_g_per_cm3": 10.01, "volume_Å3_per_atom": 16.28, "magnetic_order": "antiferromagnetic", "kind_of_order_is_decided_in_this_method": true, "net_moment_μB_per_formula_unit": 0.0, "band_gap_with_spin_orbit_eV": 1.87, "dimensions_of_bonding": 3, "is_polar": false, "nearest_neighbours_Å": {"U–O": 2.17, "Tl–O": 3.06}, "neighbours": {"Tl": "12 O at 3.06 Å [TlO₁₂ cuboctahedron]", "U": "6 O at 2.17 Å [UO₆ octahedron]", "O": "2 U at 2.17 Å (180° apart) and 4 Tl at 3.06 Å"}, "shortest_distances_of_other_pairs_Å": {"Tl–U": 3.75}, "lowest_mixture_of_other_formulas": [{"formula": "Tl3U4O12", "space_group": "R-3m", "share_of_atoms": 0.543, "formation_energy_eV_per_atom": -2.82, "structure_is_from": "Alexandria"}, {"formula": "Tl4UO5", "space_group": "I4/m", "share_of_atoms": 0.286, "formation_energy_eV_per_atom": -1.809, "structure_is_by_analogy": true}, {"formula": "UO2", "space_group": "Cmce", "share_of_atoms": 0.171, "formation_energy_eV_per_atom": -3.696, "structure_is_from": "our own calculations"}], "energy_above_that_mixture_meV_per_atom": -64}, "notes_on_the_results": {"notes": ["Through its 12 O, Tl shares faces with 6 Tl and 8 U, and corners with 12 Tl. Through its 6 O, U shares faces with 8 Tl, and corners with 6 U (U–O–U 180°).", "Occupations of the f shells' natural orbitals, out of 1 for each spin, with U = 1 eV on uranium: U, majority 0.99, 0.23 × 3, 0.08 × 3 and minority 0.16 × 3, 0.08 × 3, 0.01. These 5f orbitals are found without spin–orbit coupling, which would mix them, so the real states are combinations of them.", "The electrons with a U may settle in several states, and this is the lowest that a search found in this cell."]}, "run_times": {"relaxation_and_ground_state": ["r²SCAN+U single point, 13 runs: from 3 s (5 atoms, 108 k-points, light settings) to 25 s (10 atoms, 6×6×6 k-mesh, spin-polarised) on 4 vCPUs (Intel Xeon), summing to 2.2 min.", "r²SCAN+U search for the lowest filling of the orbitals, 2 runs (spin-polarised, light settings): 6 s (10 atoms, 16 k-points) and 20 s (5 atoms, 32 k-points) on 4 vCPUs (Intel Xeon).", "r²SCAN+U relaxation (5 atoms, 108 k-points, spin-polarised, 5 steps): 12 s on 4 vCPUs (Intel Xeon).", "r²SCAN+U single point with band energies, 3 runs (10 atoms, spin-polarised): from 17 s (4×4×4 k-mesh, bands at 7 k-points) to 30 s (6×6×6 k-mesh, bands at 32 k-points) on 4 vCPUs (Intel Xeon), summing to 71 s.", "r²SCAN+U+SOC single point with band energies (10 atoms, 4×4×4 k-mesh, bands at 7 k-points): 94 s on 4 vCPUs (Intel Xeon).", "r²SCAN+U+SOC single point with band energies (10 atoms, 4×4×4 k-mesh, with a search for the band edges over many further k-points): 53 s on 16 vCPUs (AMD EPYC).", "Together these used 37 vCPU-minutes."]}}